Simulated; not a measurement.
{"formula": "CdZnGe2P4", "space_group": "I-4", "property": "Seebeck coefficient against doping and temperature", "of": {"carriers": "electrons"}, "method": {"name": "Boltzmann equation at a constant relaxation time, on r²SCAN's bands with spin–orbit coupling", "program": "The DFT code and BoltzTraP2 26.3.1"}, "notes": ["BoltzTraP2 interpolated the bands from 423 k-points that symmetry leaves distinct, and misses further points near the edges by about 3 meV.", "Each mass is that of one parabolic band with as many electrons and the same conductivity or Seebeck coefficient.", "The values without an axis are for grains of all orientations side by side.", "While one sign of carrier conducts, the coefficient depends on how the relaxation time changes with energy, and not on its length. The second set of values has scattering in proportion to the density of states, which in doped crystals missed measurements by more, nearly always falling short, and sometimes had the wrong sign.", "Doping only moves the Fermi level in the static crystal's bands, which is crude at 10²¹ per cm³. Phonon drag and polarons are left out, and whether the crystal can be so doped or so heated isn't calculated.", "The remaining notes are on the crystal's structure and ground state.", "The gap in r²SCAN is typically 20 to 30% too narrow, by our tests."], "caution": "Some of these results are doubtful; see the notes after them.", "values": {"net_doping_per_cm3": [1e+18, 1e+19, 1e+20, 1e+21], "seebeck_coefficient_microvolt_per_K": {"300 K": [-392, -206, -79, -53], "600 K": [-514, -321, -165, -96], "900 K": [-612, -417, -243, -129]}, "seebeck_coefficient_with_scattering_by_density_of_states_microvolt_per_K": {"300 K": [-328, -146, -28, 6], "600 K": [-424, -231, -67, 10], "900 K": [-492, -296, -116, -3]}, "seebeck_coefficient_by_axis_microvolt_per_K": {"a": {"300 K": [-394, -208, -80, -54], "600 K": [-516, -323, -166, -100], "900 K": [-615, -420, -245, -134]}, "c": {"300 K": [-388, -202, -77, -50], "600 K": [-510, -318, -164, -87], "900 K": [-607, -412, -238, -115]}}, "conductivity_over_relaxation_time_1e18_per_ohm_m_s": {"300 K": [0.11, 1.0, 9.2, 59], "600 K": [0.094, 0.93, 8.3, 56], "900 K": [0.077, 0.76, 7.1, 50]}, "conductivity_over_relaxation_time_by_axis_1e18_per_ohm_m_s": {"a": {"300 K": [0.11, 1.1, 9.8, 60], "600 K": [0.098, 0.97, 8.8, 58], "900 K": [0.081, 0.81, 7.5, 54]}, "c": {"300 K": [0.1, 0.97, 8.2, 56], "600 K": [0.086, 0.84, 7.4, 50], "900 K": [0.069, 0.68, 6.3, 43]}}, "undoped_seebeck_coefficient_microvolt_per_K": {"900 K": -175}, "undoped_seebeck_coefficient_with_scattering_by_density_of_states_microvolt_per_K": {"900 K": -553}, "undoped_seebeck_coefficient_by_axis_microvolt_per_K": {"a": {"900 K": -217}, "c": {"900 K": -86}}, "undoped_conductivity_over_relaxation_time_1e18_per_ohm_m_s": {"900 K": 0.0022}, "undoped_conductivity_over_relaxation_time_by_axis_1e18_per_ohm_m_s": {"a": {"900 K": 0.0022}, "c": {"900 K": 0.0021}}, "undoped_carriers_of_each_sign_per_cm3": {"900 K": 1.7e+16}, "fermi_level_above_the_conduction_band_bottom_eV": {"300 K": [-0.05, 0.02, 0.15, 0.37], "600 K": [-0.17, -0.04, 0.11, 0.35], "900 K": [-0.32, -0.14, 0.05, 0.31]}, "conductivity_mass_in_electron_masses": {"300 K": [0.27, 0.27, 0.3, 0.48], "600 K": [0.3, 0.3, 0.34, 0.51], "900 K": [0.37, 0.37, 0.4, 0.56]}, "seebeck_mass_in_electron_masses": {"300 K": [0.46, 0.47, 0.59, 1.8], "600 K": [0.59, 0.6, 0.76, 1.7], "900 K": [0.84, 0.86, 0.99, 1.6]}, "highest_power_factor_over_relaxation_time_1e10_W_per_m_K2_s": {"300 K": 16, "600 K": 51, "900 K": 84}, "doping_at_that_power_factor_per_cm3": {"300 K": 1e+21, "600 K": 1e+21, "900 K": 1e+21}, "seebeck_coefficient_at_that_power_factor_microvolt_per_K": {"300 K": -53, "600 K": -96, "900 K": -129}, "with_a_coefficient_of_at_least_100_microvolt_per_K": {"highest_power_factor_over_relaxation_time_1e10_W_per_m_K2_s": {"300 K": 5.6, "600 K": 49}, "doping_at_that_power_factor_per_cm3": {"300 K": 6e+19, "600 K": 8e+20}, "seebeck_coefficient_at_that_power_factor_microvolt_per_K": {"300 K": -102, "600 K": -101}}, "gap_of_these_bands_eV": 1.35}, "structure": {"cell": {"a": 5.594, "c": 10.817}, "sites": [["Cd", "2a", 0, 0, 0], ["Zn", "2c", 0, 0.5, 0.25], ["Ge", "2b", 0, 0, 0.5], ["Ge", "2d", 0, 0.5, 0.75], ["P", "8g", 0.2311, 0.2379, 0.6302]], "relaxed_in": "r²SCAN", "starting_structure": "a calculated one from the Open Quantum Materials Database"}, "ground_state": {"method": "r²SCAN", "program": "dft", "energy_above_hull_meV_per_atom": 12, "magnetic_order": "none"}, "notes_on_the_results": {"notes": ["The bands have a gap of 1.35 eV, against a gap of 1.36 eV without spin–orbit coupling.", "Within 0.3 eV of their bottom, the conduction bands have minima at the zone-boundary point k = (0.5, 0.5, 0) (2 valleys), at Γ (one valley, 0.06 eV higher) and at a point near k = (0.17, 0, 1) (4 valleys, 0.23 eV higher). Here k is in the reciprocal axes of the conventional cell. Valleys with a barrier of under 15 meV between them count as one.", "The undoped values hang on the gap, and the coefficient above all on the assumption that electrons and holes have the same relaxation time. At 900 K they hold only for a perfect crystal, since a real one's defects can outnumber so few carriers. At 300 and 600 K the gap is too wide for the sums to give them.", "The highest power factor is sought among the dopings of 10¹⁷ to 10²¹ per cm³ that give the coefficient the carriers' own sign, and leave the Fermi level within 0.5 eV of the gap. At 300, 600 and 900 K it is still rising at one of those limits. At 300 and 600 K its coefficient is under 100 μV/K in size, so the carriers' own conduction of heat would leave a poor thermoelectric."], "on_the_method": {"known_error": "In our only tests with gaps over 1 eV in r²SCAN, on three oxides and TiCoSb, whose gaps reach 2.2 eV, it fell short of all 14 measured coefficients, typically by a third."}}, "run_times": {"this_property": ["r²SCAN+SOC single point with band energies, 4 runs (8 atoms, 4×4×4 k-mesh): from 12 s (bands at 39 k-points) to 54 s (bands at 219 k-points) on 16 vCPUs (AMD EPYC), summing to 1.9 min.", "BoltzTraP2, band interpolation and Boltzmann transport (8 atoms, 14 bands, 423 irreducible k-points): 17 s on 4 vCPUs (AMD EPYC).", "BoltzTraP2, band interpolation and search for valleys (8 atoms, 14 bands, 423 irreducible k-points): 15 s on 4 vCPUs (AMD EPYC).", "Together these used 32 vCPU-minutes."]}}